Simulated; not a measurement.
{"formula": "MgRuGa", "space_group": "Pmmm", "property": "optical response and colour of a metal", "method": {"name": "r²SCAN", "program": "dft", "known_error": "In our tests on 21 metals, its reflectance near 633 nm missed the measured one by 4 percentage points in the median, but by 19 to 28 in copper, TiN and AuAl₂, and in an earlier test by 38 in VN."}, "notes": ["The spectrum is that of independent particles, without local fields or spin–orbit coupling. The free electrons' damping isn't calculated, but taken as 0.1 eV. The transitions between bands are smeared by 0.1 eV, and their lifetimes, which would smooth peaks and dips, are left out.", "A reflectance is a flat surface's at normal incidence, and the colour is that of its mirror reflection in daylight. They and ε are means over polarisations. The film is free-standing and has that mean ε, and the sunlight is AM1.5G. The sphere is far smaller than the wavelength, and a value for a range is a mean over photon energy.", "These are the figures of the magnetic order that is given, and can change much with that order. The plasma energy and colour can be far off if the moments are false.", "The lowest plasmon is taken as the first energy at which ε₁ rises through zero with an ε₂ under 2, or under 5 if that zero is sharp. The strongest peak of energy loss can lie far higher. Over 8 eV ε₁ often grazes zero, so the plasmon can be many eV wide, and another zero could have counted. Its energy hasn't been tested against measurement.", "The remaining notes are on the crystal's structure and ground state.", "r²SCAN can give a metal moments that are too large, or that the real one lacks, and can choose the wrong order."], "caution": "The crystal's structure or ground state is in some doubt; see the notes after the results.", "values": {"unscreened_plasma_energy_of_free_electrons_eV": 5.18, "least_unscreened_plasma_energy_over_polarisations_eV": 4.03, "polarisation_of_plasmon_and_onset": "along b", "lowest_plasmon_eV": 16.3, "interband_onset_eV": null, "reflectance_percent": {"450 nm": 34, "550 nm": 43, "633 nm": 50, "650 nm": 52}, "permittivity_at_633_nm": {"ε1": -4.0, "ε2": 9.0}, "interband_ε2": {"0.5 eV": 25, "0.75 eV": 22, "1 eV": 16, "1.25 eV": 10, "1.5 eV": 13, "2 eV": 8.4, "3 eV": 5.2, "5 eV": 9.0}, "plasmonic_quality_−ε1/ε2_at_633_nm": 0.44, "colour_CIELAB": {"L*": 72, "a*": 1, "b*": 12, "C*": 12}, "sunlight_absorbed_by_an_opaque_piece_percent": 44, "daylight_through_a_10_nm_film_percent": 50, "width_of_hyperbolic_range_eV": 0.0, "absorption_of_a_small_sphere_in_water_um2_per_um3": {"400 to 700 nm": 29, "700 to 1350 nm": 8.4}, "mean_interband_ε2_from_800_to_2500_nm": 17}, "structure": {"cell": {"a": 2.893, "b": 4.083, "c": 4.625}, "sites": [["Mg", "1a", 0, 0, 0], ["Ru", "1d", 0.5, 0, 0.5], ["Ga", "1g", 0, 0.5, 0.5]], "relaxed_in": "r²SCAN", "starting_structure": "a calculated one from the Alexandria database"}, "ground_state": {"method": "r²SCAN", "program": "dft", "energy_above_hull_meV_per_atom": 43, "magnetic_order": "antiferromagnetic", "kind_of_order_is_decided_in_this_method": false}, "notes_on_the_results": {"notes": ["The free electrons' plasma energy is 5.18 eV (4.0 along a, 6.8 along b and 4.2 along c). The plasmon is given for light polarised along b, where the crystal conducts best. That polarisation's ε₁ first rises through zero at 3.02 eV, but with an ε₂ of 4.8 that is too damped to count as a plasmon. With such a loss a zero counts only if its width is under a fifth of its energy, and this one's width is 1.60 eV. The lowest zero that is sharp, or has little loss, is the plasmon at 16.30 eV.", "Up to 8 eV, the mean ε₂ of the transitions between bands has a local peak of 12 at 4.6 eV. For light polarised along b, the ε₂ of the transitions between bands is already over 1 at 0.3 eV, the lowest energy that is looked at, so no onset is given. A clear window, in which it stays under 1 just above the plasmon, is looked for only where the plasmon lies under 5 eV.", "At 633 nm, by axis, ε is −0.88 + 5.3i along a, −6.7 + 9.5i along b and −4.4 + 12i along c. Depending on the polarisation, it reflects 36% along a, 60% along b and 54% along c, a contrast of 24 points.", "Between 0.5 and 5 eV, a small sphere of it in water absorbs with its most prominent peak at 2.72 eV, where its cross-section for each volume is 36 μm² per μm³ and ε is −2.2 + 5.4i for the polarisation that absorbs most. By 5 eV that cross-section has risen further, to 47. The sphere's plasmon needs ε₁ near −3.5 and a small ε₂.", "From 6.56 eV to 8 eV, the highest that is looked at, ε₁ is negative for one polarisation and positive for another, and that is the widest of several such stretches. But to count as hyperbolic it has to be larger in size than ε₂ in both, and no such range is 0.05 eV wide. Within that stretch it comes nearest at 7.00 eV, where ε is −2.3 + 4.9i along a, −2.7 + 3.6i along b and 1.7 + 3.8i along c.", "The remaining notes are on the crystal's structure and ground state.", "Another structure of this formula, one from OQMD in space group Cmcm, lies 14 meV per atom below the crystal.", "The magnetic order is undecided, since the lowest states are too close to rank with confidence.", "The ground state leaves out spin–orbit coupling, which is strong on Ru, and can change or remove the moments, and with them the order and any gap."]}, "run_times": {"this_property": ["r²SCAN single point with independent-particle optics (6 atoms, 1,920 k-points, 960-point k-mesh for the optics, 84 bands, k·p interpolation between the k-points, spin-polarised): 82 s on 16 vCPUs (Intel Xeon)."]}}